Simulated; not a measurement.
{"formula": "Sc4ZrP5", "space_group": "Immm", "property": "plasma frequency and Fermi velocity", "method": {"name": "r²SCAN", "program": "The DFT code and BoltzTraP2 26.3.1", "known_error": "In our tests on 28 metals, its plasma frequencies missed the measured ones by 13% in the median and were mostly too high, most of all in the magnets Fe and FeSn, at 1.7 and 2.6 times the measured."}, "notes": ["BoltzTraP2 interpolated the bands from 507 irreducible k-points. The sums over the Fermi surface are at 300 K, without spin–orbit coupling. The plasma frequency is Drude's, unscreened. All electrons are taken to have one mean free path λ, which isn't calculated. Correlations that make electrons heavier are left out."], "structure": {"cell": {"a": 3.751, "b": 5.304, "c": 18.772}, "sites": [["Sc", "4i", 0, 0, 0.2004], ["Sc", "4i", 0, 0, 0.3991], ["Zr", "2a", 0, 0, 0], ["P", "2d", 0.5, 0, 0.5], ["P", "4j", 0.5, 0, 0.1], ["P", "4j", 0.5, 0, 0.3001]], "relaxed_in": "r²SCAN", "starting_structure": "a calculated one from the Alexandria database"}, "values": {"plasma_frequency_eV": 3.48, "rms_fermi_velocity_1e5_m_per_s": 6.79, "resistivity_times_mean_free_path_1e-16_ohm_m2": 28.5, "lowest_plasma_frequency_eV": 2.79, "highest_plasma_frequency_eV": 3.86, "resistivity_times_mean_free_path_along_best_axis_1e-16_ohm_m2": 24.2, "resistivity_times_mean_free_path_along_worst_axis_1e-16_ohm_m2": 42.3}, "ground_state": {"method": "r²SCAN", "program": "dft", "energy_above_hull_meV_per_atom": 2, "magnetic_order": "none"}, "notes_on_the_results": {"notes": ["The plasma frequency is 3.86 eV along b, 3.70 along a and 2.79 along c, with a root mean square of 3.48. On their own k-mesh, these sums have 0.19 states per eV and atom at the Fermi level.", "The resistivity times λ is 24.2 × 10⁻¹⁶ Ω m² along b, 24.9 along a and 42.3 along c, with a harmonic mean of 28.5."]}, "run_times": {"this_property": ["r²SCAN single point with band energies, 5 runs (10 atoms, 288 k-points): from 8 s (bands at 197 k-points) to 17 s (bands at 320 k-points) on 16 vCPUs (AMD EPYC), summing to 63 s.", "BoltzTraP2, band interpolation and Boltzmann transport, 3 runs (10 atoms, 7 bands): from 6 s (76 irreducible k-points) to 7 s (197 irreducible k-points) on 4 vCPUs (Intel Xeon), summing to 19 s.", "Together these used 18 vCPU-minutes."]}}